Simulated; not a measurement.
{"formula": "Y4GeTe4", "space_group": "C2/m", "property": "point defect", "of": {"defect": "Y vacancy", "site": ["Y", "4i", 0.4102, 0, 0.0944]}, "method": {"name": "r²SCAN+rVV10 supercell at one k-point, searched from several starting structures in PBEsol, corrected for its size, and set against HSE06's band edges", "program": "VASP 6.6.1, with our DFT code for the band edges and the permittivity, and pydefect 0.10.1 for the correction", "known_error": "This sort of defect wasn't checked systematically, but donors' levels deeper than 0.1 eV were 0.4 eV from measured ones on average, and anion vacancies' 0.6 eV; formation energies were 0.5 eV off for Schottky and Frenkel pairs, nearly all in halides, and a like calculation of neutral oxygen vacancies was 0.8 eV off; those tests had no host whose gap r²SCAN closes."}, "notes": ["Only the nearest neighbours are listed, so longer bonds may be left out."], "caution": "Some of these results are doubtful; see the notes after them.", "structure": {"cell": {"a": 14.326, "b": 4.29, "c": 10.53, "beta": 120.02}, "sites": [["Y", "4i", 0.1922, 0, 0.2917], ["Y", "4i", 0.4102, 0, 0.0944], ["Ge", "2a", 0, 0, 0], ["Te", "4i", 0.1945, 0, 0.7979], ["Te", "4i", 0.3987, 0, 0.5952]], "relaxed_in": "r²SCAN+rVV10", "starting_structure": "a guess, made by putting other elements into another crystal's structure, and relaxing or resizing it with learned potentials"}, "values": {"host_band_gap_eV": 0.17, "stable_charges": [1, -2], "further_charges_may_be_stable": true, "transition_levels": [{"charges": "+1/-2", "above_valence_band_eV": 0.13, "below_conduction_band_eV": 0.04}], "formation_energy_with_fermi_level_at_valence_band_top_eV": {"+1": 2.98, "-1": 3.27, "-2": 3.38, "-3": 3.86}, "formation_energy_with_fermi_level_in_mid_gap_eV": 3.07, "growth_for_these_energies": {"favours_the_defect": "most", "chemical_potentials_from_elements_at_0_K_eV": {"Y": -2.23}, "in_equilibrium_with": ["elemental Ge", "solid Y₂Te₃ from the Materials Project"]}, "opposite_growth": {"chemical_potentials_from_elements_at_0_K_eV": {"Y": -1.8}, "in_equilibrium_with": ["solid Y₅GeTe₅ from Alexandria", "solid Y₃GeTe₂ (structure by analogy)"], "adds_to_formation_energy_eV": 0.43}, "unpaired_electrons": {"+1": 0, "-2": 1}}, "ground_state": {"method": "r²SCAN+rVV10", "program": "our DFT code", "energy_above_hull_meV_per_atom": 0, "magnetic_order": "none"}, "notes_on_the_results": {"notes": ["Charges from +1 to −3 were calculated, in a supercell of 54 atoms whose images lie 11.3 Å apart. There, at one mean-value k-point, away from Γ, VASP relaxed 38 defect structures with PBEsol, and then, with r²SCAN+rVV10, the best at each charge that the defect held. A relaxation stops, often at its first step in the second functional, once it is predicted to gain under 4 meV more in the first or 8 meV in the second, and that gain is counted. One that runs out of steps may have up to 50 meV left. The size correction (after Kumagai and Oba) uses a static permittivity of 17 to 24 by axis, from our DFT code's perturbation theory with r²SCAN. That functional gives this crystal next to no gap, so the permittivity is a rough one, from a coarse k-mesh that avoids the points of high symmetry. Of two sites it is on the one that is lowest at a charge of −3, by 0.11 eV in PBEsol. Its other charges were started only there, and on another site its levels may differ.", "Aligned by the mean electrostatic potential, HSE06's valence-band top lies 0.13 eV below r²SCAN+rVV10's, and its conduction-band bottom 0.05 eV above r²SCAN+rVV10's, whose gap is 0.00 eV with the supercell's settings. Since its bands meet or nearly do, r²SCAN+rVV10's edges needn't be the same states as HSE06's, so whatever rests on them is rough. Spin–orbit coupling is left out, and may narrow that gap by up to a few tenths of an eV. Unless it is said below, a deep level stays put while those edges move, so its depth changes by that edge's shift.", "The level (+1/−2) takes more than one electron at once, but there the charge 0 lies 0.03 eV higher by a hydrogen-like estimate and −1 lies 0.02 eV higher, so near that a negative U isn't shown.", "At a charge of −2, with one unpaired electron and 74% of the atoms' spin on two Ge and two Y, its 2 nearest Ge (at first 2.92 Å away) move about 0.05 Å outwards, and its 4 nearest Te (at first 3.04 to 3.14 Å away) move by under 0.05 Å on average. At a charge of +1, one Te atom nearby moves 2.3 Å towards the site, and then has 2 Ge at 2.70 Å and 2 Y at 3.29 Å.", "At a charge of −1 or above, the vacancy's holes can bond the anions around it in many ways. So further starting structures brought those anions together, or moved one towards the empty site. The most promising new structures, if any, were also relaxed in r²SCAN+rVV10, and count where it finds them clearly lower. A still lower one isn't ruled out. That near the conduction-band bottom, and at so high a charge, (+1/−2) may not lie in the gap at all, given the error of the correction for the cell's size.", "The closed shell at a charge of −3 didn't come out stable, but may be, since in r²SCAN the size correction and the valence-band top's move to HSE06's come to over two thirds of its level's height.", "The remaining notes are on the crystal's structure and ground state.", "The ground state's bands, in r²SCAN+rVV10, touch or overlap only slightly, and that functional can close a real gap."]}, "run_times": {"this_property": ["Our DFT code, r²SCAN single point (9 atoms, 36 k-points): 16 s on 4 vCPUs (Intel Xeon).", "Our DFT code, r²SCAN single point (9 atoms, 300 k-points): 16 s on 16 vCPUs (Intel Xeon).", "Our DFT code, r²SCAN single point with band energies, 2 runs (9 atoms, 180 k-points): 9 s (bands at 27 k-points) and 21 s (bands at 233 k-points) on 16 vCPUs.", "Our DFT code, r²SCAN single point with band energies (9 atoms, 81 k-points, bands at 4 k-points): 22 s on 4 vCPUs (Intel Xeon).", "Our DFT code, HSE06 single point with band energies, 2 runs (9 atoms, 81 k-points, bands at 5 k-points): 3.5 to 4.8 min each on 16 vCPUs.", "Our DFT code, r²SCAN DFPT permittivity and Born charges with their ground state (9 atoms, 30 k-points): 2.5 min on 16 vCPUs (Intel Xeon).", "Our DFT code, r²SCAN DFPT Γ-point phonons with their ground state (9 atoms, 30 k-points): 4.7 min on 16 vCPUs (AMD EPYC).", "pydefect, finite-size charge corrections, 42 runs: 2 to 4 s each on 4 vCPUs, summing to 1.8 min.", "Its runs, timed or not, include those on the perfect crystal, and any on an element, but not those behind its hull of competing phases."]}}